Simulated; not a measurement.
{"formula": "ZrNiSi", "space_group": "Pnma", "property": "electric field gradients and quadrupole couplings", "method": {"name": "r²SCAN", "program": "our DFT code", "known_error": "In our tests on 74 crystals, 83 quadrupole couplings of various elements lay typically 10% from the measured ones, and within 25% four times in five, though small ones can be far off."}, "notes": ["The gradients are for atoms at rest. Vzz is the tensor's principal value of largest size. A coupling is the size of eQVzz/h, for the isotope's tabulated quadrupole moment Q (Stone, IAEA, INDC(NDS)-0833, 2021).", "The gradient at Ni is less sure than the known error says. In our repeats of gradients over 0.3 × 10²¹ V/m² that passed our other checks, our DFT code's and VASP's sizes differed by over a quarter at 17 of 48 sites of Ni and 12 of 44 of Ir, against 4% of all others."], "caution": "Some of these results are doubtful; see the notes after them.", "structure": {"cell": {"a": 6.467, "b": 3.799, "c": 7.252}, "sites": [["Zr", "4c", 0.0152, 0.25, 0.187], ["Ni", "4c", 0.1396, 0.25, 0.5613], ["Si", "4c", 0.2747, 0.25, 0.8885]], "relaxed_in": "r²SCAN", "starting_structure": "a calculated one from the Materials Project"}, "values": {"sites": {"Zr": {"Vzz_1e21_V_per_m2": -4.39, "asymmetry": 0.01, "isotope": "91Zr", "quadrupole_coupling_size_MHz": 18.7, "highest_NQR_line_MHz": 5.6}, "Ni": {"Vzz_1e21_V_per_m2": 2.04, "asymmetry": 0.95, "Vzz_axis": "at 78° to its shortest bond (to Si)", "isotope": "61Ni", "quadrupole_coupling_size_MHz": 8.01, "highest_NQR_line_MHz": 4.57}, "Si": {"Vzz_1e21_V_per_m2": 2.55, "asymmetry": 0.05}}}, "ground_state": {"method": "r²SCAN", "program": "our DFT code", "energy_above_hull_meV_per_atom": 0, "magnetic_order": "none"}, "notes_on_the_results": {"notes": ["By Löwdin's projections, Ni's d orbitals hold 8.84 electrons, and dxy + dx²−y² − (dxz + dyz)/2 − dz² is +0.02, with z along the axis of Vzz. These counts move charge from anions to cations, so they compare only between sites with like neighbours, and to about 0.03 electron. A positive imbalance makes Vzz more positive, but uneven p orbitals, which aren't counted, often outweigh it.", "At Zr and Si, a coarser mesh of k-points may change the gradient by up to a quarter, or by 0.04 × 10²¹ V/m² where it is small.", "Where the asymmetry is near 1, Vzz's sign and axis say little.", "The remaining notes are on the crystal's structure and ground state.", "Learned potentials relaxed some other structures of this formula and put them higher, and DFT didn't calculate them, so one may still be lower."]}, "run_times": {"this_property": ["Our DFT code, r²SCAN single point with electric field gradients (12 atoms, 1,008 k-points): 17 s on 16 vCPUs (Intel Xeon).", "Our DFT code, r²SCAN single point with electric field gradients (12 atoms, 500 k-points): 15 s on 4 vCPUs (AMD EPYC).", "Our DFT code, r²SCAN single point (12 atoms, 500 k-points): 25 s on 4 vCPUs (AMD EPYC).", "Together these used 7.2 vCPU-minutes."]}}